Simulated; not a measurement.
{"formula": "BaYF5", "space_group": "C2/c", "property": "phonon spectrum", "method": {"name": "harmonic phonons by finite displacements in r²SCAN", "program": "The DFT code for the forces and phonopy 4.13 for the interpolation, with our own scripts for the force constants and sums", "known_error": "In our tests of r²SCAN on insulators without moments, the highest optical frequency at Γ, without any longitudinal shift, was typically 1.3% from the measured one (91 crystals) and the entropy at 298 K 1.2% (62), with nine in ten within about 6 and 4%, but one soft polar mode was 30% too low."}, "notes": ["The force constants are from frozen waves at 6 distinct wavevectors, on a superlattice that is at least 8 Å across.", "The LO–TO splitting is from Born charges and ε∞ found by perturbation theory with r²SCAN.", "The optical frequencies at Γ are without the shift of the longitudinal modes.", "On a superlattice under 10 Å across the displacements may be off by 5% or more, since it has few of the long waves on which they rest.", "The sums over the modes are given whether or not the crystal survives to each temperature, and leave out anharmonicity and thermal expansion.", "An instability between the calculated wavevectors could be missed, as could a weak one to a uniform strain.", "The Debye temperature is that of a Debye spectrum with the same mean frequency, and can lie far from the usual one, which rests on the sound waves.", "The dispersion's lines are in the reciprocal axes of the conventional cell, and run from Γ up to the wave that doubles the primitive cell. A point with * is interpolated, which is least sure for the lowest branches, and can make a real mode imaginary. At ζ = 0 the longitudinal modes have their shift for that direction. On a superlattice under 10 Å across, a low mode with * can be off by half or more, as one was in our test of HfVGe.", "Wavevectors q are in the reciprocal axes of the conventional cell. After ≡ comes the shortest equivalent one.", "The remaining notes are on the crystal's structure and ground state.", "The gap of a halide in r²SCAN is typically 25 to 35% too narrow, by our tests."], "caution": "The crystal's structure or ground state is in some doubt; see the notes after the results.", "values": {"has_imaginary_modes": false, "highest_frequency_cm-1": 503, "optical_frequencies_at_gamma_cm-1": [57, 67, 101, 105, 120, 121, 133, 134, 147, 151, 166, 178, 191, 199, 211, 214, 226, 232, 235, 237, 246, 247, 250, 265, 283, 285, 294, 297, 298, 320, 322, 329, 339, 353, 356, 382, 392, 422, 455], "highest_longitudinal_frequency_at_gamma_cm-1": 503, "frequencies_at_zone_boundary_cm-1": {"q = (1, 0, 0) ≡ (0, 1, 0)": [29, 39, 47, 62, 90, 93, 95, 117, 125, 127, 127, 147, 157, 166, 186, 192, 201, 211, 218, 231, 234, 234, 239, 239, 249, 258, 270, 284, 284, 299, 302, 312, 318, 326, 333, 336, 356, 392, 398, 398, 426, 502], "q = (1/2, 1/2, 1/2)": [65, 66, 76, 92, 102, 103, 110, 117, 133, 141, 158, 160, 168, 170, 181, 185, 187, 187, 213, 216, 245, 248, 252, 262, 266, 268, 277, 280, 290, 292, 296, 314, 318, 321, 336, 339, 350, 356, 400, 403, 448, 449], "q = (0, 0, 1/2)": [67, 67, 84, 84, 89, 89, 96, 96, 113, 113, 146, 146, 158, 158, 194, 194, 202, 202, 223, 223, 230, 230, 241, 241, 264, 264, 281, 281, 295, 295, 305, 305, 328, 328, 344, 344, 363, 363, 408, 408, 440, 440], "q = (1/2, 1/2, 0)": [68, 72, 74, 78, 101, 107, 108, 135, 138, 146, 148, 157, 163, 176, 184, 189, 192, 202, 211, 223, 224, 231, 241, 243, 254, 268, 276, 286, 288, 290, 292, 310, 318, 336, 336, 339, 344, 389, 393, 409, 438, 458], "q = (1, 0, 1/2) ≡ (0, 1, 1/2)": [72, 72, 78, 78, 84, 84, 99, 99, 125, 125, 145, 145, 161, 161, 192, 192, 204, 204, 227, 227, 233, 233, 238, 238, 260, 260, 270, 270, 293, 293, 308, 308, 323, 323, 340, 340, 363, 363, 417, 417, 442, 442]}, "dispersion_cm-1": {"(ζ, 0, 0)": {"ζ = 0": [0, 0, 0, 58, 67, 101, 105, 121, 123, 133, 134, 149, 151, 167, 187, 191, 199, 211, 220, 226, 235, 237, 240, 246, 247, 265, 273, 283, 294, 297, 298, 310, 320, 329, 339, 351, 356, 382, 392, 422, 438, 455], "ζ = 1/2*": [69, 71, 74, 78, 101, 106, 108, 133, 137, 147, 149, 157, 163, 176, 185, 188, 192, 202, 211, 220, 227, 232, 241, 242, 254, 268, 281, 282, 285, 289, 293, 310, 324, 329, 336, 339, 349, 384, 397, 409, 438, 458], "ζ = 1": [29, 39, 47, 62, 90, 93, 95, 117, 125, 127, 127, 147, 157, 166, 186, 192, 201, 211, 218, 231, 234, 234, 239, 239, 249, 258, 270, 284, 284, 299, 302, 312, 318, 326, 333, 336, 356, 392, 398, 398, 426, 502]}, "(0, ζ, 0)": {"ζ = 0": [0, 0, 0, 57, 67, 101, 105, 120, 121, 134, 147, 151, 153, 167, 178, 191, 199, 214, 217, 232, 232, 235, 240, 246, 247, 250, 265, 285, 294, 295, 298, 320, 322, 329, 336, 339, 353, 382, 392, 408, 422, 503], "ζ = 1/2*": [18, 27, 48, 51, 70, 93, 109, 119, 124, 131, 139, 146, 155, 167, 181, 195, 196, 215, 216, 232, 233, 236, 239, 240, 248, 255, 267, 284, 290, 298, 299, 315, 324, 324, 334, 338, 355, 389, 392, 404, 424, 503], "ζ = 1": [29, 39, 47, 62, 90, 93, 95, 117, 125, 127, 127, 147, 157, 166, 186, 192, 201, 211, 218, 231, 234, 234, 239, 239, 249, 258, 270, 284, 284, 299, 302, 312, 318, 326, 333, 336, 356, 392, 398, 398, 426, 502]}, "(0, 0, ζ)": {"ζ = 0": [0, 0, 0, 67, 71, 101, 105, 121, 130, 133, 134, 147, 151, 167, 179, 191, 199, 211, 226, 230, 235, 237, 239, 246, 247, 265, 268, 283, 294, 297, 298, 317, 320, 329, 339, 341, 356, 382, 392, 422, 437, 455], "ζ = 1/4*": [37, 45, 63, 77, 78, 92, 98, 114, 117, 130, 142, 147, 155, 163, 182, 194, 196, 216, 225, 227, 230, 236, 237, 246, 248, 267, 274, 285, 292, 294, 301, 314, 321, 331, 341, 343, 363, 372, 396, 417, 438, 449], "ζ = 1/2": [67, 67, 84, 84, 89, 89, 96, 96, 113, 113, 146, 146, 158, 158, 194, 194, 202, 202, 223, 223, 230, 230, 241, 241, 264, 264, 281, 281, 295, 295, 305, 305, 328, 328, 344, 344, 363, 363, 408, 408, 440, 440]}}, "density_of_states": {"bin_width_cm-1": 40, "percent_of_modes": [1, 7, 11, 10, 12, 11, 13, 13, 10, 4, 5, 3, 0]}, "mean_frequency_cm-1": 233, "mean_frequency_by_element_cm-1": {"Ba": 107, "Y": 201, "F": 264}, "debye_temperature_of_the_mean_frequency_K": 446, "widest_gap_cm-1": 0, "zero_point_energy_meV_per_atom": 43.3, "vibrational_free_energy_meV_per_atom": {"50 K": 43, "100 K": 40, "200 K": 27, "298 K": 4, "600 K": -109, "1000 K": -316}, "vibrational_entropy_J_per_K_mol_atoms": {"50 K": 2.1, "100 K": 7.5, "200 K": 18.5, "298 K": 26.8, "600 K": 43.2, "1000 K": 55.7}, "isochoric_heat_capacity_J_per_K_mol_atoms": {"50 K": 4.5, "100 K": 11.7, "200 K": 19.4, "298 K": 22.1, "600 K": 24.2, "1000 K": 24.7}, "isochoric_specific_heat_at_298_K_J_per_g_K": 0.482, "mean_on_site_force_constant_N_per_m": {"Ba": 113, "Y": 262, "F": 88}, "rms_displacement_along_one_axis_at_298_K_Å": {"Ba": 0.091, "Y": 0.076, "F": 0.11}, "rms_displacement_along_one_axis_at_0_K_Å": {"Ba": 0.037, "Y": 0.036, "F": 0.064}, "rms_displacement_by_axis_at_298_K_Å": {"Ba": {"a": 0.083, "b": 0.092, "c": 0.098}, "Y": {"a": 0.077, "b": 0.076, "c": 0.075}, "F": {"a": 0.106, "b": 0.11, "c": 0.115}}}, "structure": {"cell": {"a": 4.424, "b": 16.165, "c": 5.865, "beta": 92.67}, "sites": [["Ba", "4e", 0, 0.1726, 0.25], ["Y", "4e", 0, 0.4262, 0.25], ["F", "4e", 0, 0.882, 0.25], ["F", "8f", 0.0112, 0.3162, 0.011], ["F", "8f", 0.227, 0.4655, 0.5934]], "relaxed_in": "r²SCAN", "starting_structure": "a calculated one from the Materials Project"}, "ground_state": {"method": "r²SCAN", "program": "dft", "energy_above_hull_meV_per_atom": 8, "magnetic_order": "none"}, "notes_on_the_results": {"notes": ["The zone's boundary is listed only where a wave doubles the cell. The softest mode there has 68% of its kinetic energy on Ba and 24% on F.", "The spectrum has no gap wider than 6 cm⁻¹.", "The remaining notes are on the crystal's structure and ground state.", "Learned potentials relaxed some other structures of this formula and put them higher, and DFT didn't calculate them, so one may still be lower."]}, "run_times": {"this_property": ["r²SCAN single point, 101 runs: from 9 s (14 atoms, 48 k-points) to 48 s (28 atoms, 24 k-points) on 4 vCPUs (AMD EPYC), summing to 46 min.", "r²SCAN DFPT permittivity and Born charges with their ground state (14 atoms, 40 k-points, further k-points of its own for the field's response): 9 s on 16 vCPUs (AMD EPYC).", "phonopy, phonon spectrum and thermal properties from given force constants (14 atoms): 6 s on 4 vCPUs (AMD EPYC).", "phonopy, phonon density of states from given force constants (14 atoms): 3 s on 4 vCPUs (AMD EPYC).", "phonopy, phonon dispersion from given force constants (14 atoms): 2 s on 4 vCPUs (AMD EPYC).", "Together these used 3.1 vCPU-hours."]}}